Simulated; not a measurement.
{"material": "amorphous SiO₂/largely crystalline HfO₂ with an oxide layer of 75% Gd and 25% Mg", "family": "dipole layers between amorphous silica and largely crystalline hafnia", "design": {"dopant": "Gd", "codopant": "Mg", "share": 25}, "added_cations_1e14_per_cm2": {"Gd": 5.44, "Mg": 1.81}, "method": "Learned potentials made this structure. NEP89 quenched the two films, and PET-MAD relaxed them, and then, with every mass set to 25 u, melted the middle of the stack at 5000 K, held it at 3200 K for 4.5 ps, cooled it to 1400 K in 9 ps and then to 100 K, and relaxed it. r²SCAN in VASP at 420 eV (PAW, Γ point, dipole correction) then relaxed it for up to 12 steps, towards 0.12 eV/Å. Atoms tagged 0 stayed where the potentials put them, and those tagged 2 moved as one body. A threshold shift is the vacuum step of a blank, which is the same stack with a layer of HfO₂, less this stack's. The learned potential is poor for open 4f shells, so it melted Y in place of Gd, and only the DFT relaxation tells the two apart. There Gd is trivalent, with its 4f electrons held in the core, so their levels are left out of the gap. Our DFT code has no PAW file of Eu, Gd or Yb with 4f in the core, so VASP calculated these cells. The undoped ones are our DFT code's.", "check_against_measurements": "This method missed its check: for six elements, differences between mean shifts were 0.32 V off, where 0.25 was allowed and predicting no change gives 0.44. That supports a large change's direction, and not its size. The other quantities are unchecked. Measured with Gd alone, in other stacks: about −0.35 V from a cap of unknown dose, though +0.11 V without the gate's silicon overlayer (Caraveo-Frescas et al., Applied Physics Letters, 2012).", "limits": "There is no silicon channel, gate metal or fixed charge, and the layer was put at the interface by hand. The potentials have no explicit long-range electrostatics. PET-MAD's energies favour large dipoles more than r²SCAN's do, so it probably exaggerates differences between layers. The slab's free faces can set its gap. The melt's height is fixed by an assumed volume for each oxide, which the added thickness mostly repeats.", "note": "This is one small glass. Its step scatters from glass to glass by 0.6 to 1.2 V, depending on the layer, so only the mean of many is a prediction. A state's shares are of its weight inside VASP's PAW spheres, and another division would give other shares.", "zero_of_the_shifts": "The blank only adds HfO₂ to HfO₂, which should shift nothing, yet its vacuum step lies 0.26 ± 0.05 V from that of the stack with no layer, for an unknown cause. So the zero of these shifts is unsure by about that much, and those from the blank were mostly more negative than the measured ones.", "threshold_shift_of_all_cells_V": {"mean": -0.456, "standard_error": 0.075, "cells": 126, "mean_from_the_stack_with_no_layer": -0.186}, "r2SCAN": {"vacuum_step_hafnia_less_silica_eV": -2.958, "slab_gap_eV": 2.721, "highest_filled_state_shares": {"Si": 0.0, "O": 0.98, "Hf": 0.0, "Gd": 0.01, "Mg": 0.01}, "lowest_empty_state_shares": {"Si": 0.0, "O": 0.15, "Hf": 0.85, "Gd": 0.0, "Mg": 0.0}, "threshold_shift_V": 1.264, "largest_force_left_eV_per_angstrom": 0.144, "dopants": {"Gd": {"effective_coordination_number": 5.31, "oxygen_bond_angstrom": 2.289, "share_of_its_oxygens_on_Si": 0.74, "share_of_its_oxygens_on_Hf": 0.37}, "Mg": {"effective_coordination_number": 3.96, "oxygen_bond_angstrom": 2.023, "share_of_its_oxygens_on_Si": 0.67, "share_of_its_oxygens_on_Hf": 0.44}}, "Si_O_Si_bridges": 37, "oxygens_on_one_Si": 22, "O_O_bonds": 0}, "structure_from_the_learned_potentials": {"cell_angstrom": [10.5, 10.5, 29.0], "elements": "Si O O O O O Si O O O O O Si Si O Si O O O Si O O O Si O Si Si Si O O Si Si O Si Si Si O O O Si Si O Si O O Si O O O O O Si O Si O O O O Si O Si O Si O O O O O O O O O O O O O O O Hf Hf O O O O O Hf Hf Hf Hf O O O O O O O Hf O Hf Hf O Hf O Hf Hf O O O O O Hf O O O O O O Hf O O O Hf O O Hf Hf O Hf O O Hf O Hf Hf O Hf O O O O O O Hf Hf O Gd O Mg O O Gd O O Gd Gd Gd O Gd O O Mg O O", "tags": "1101111100111111100001001000011101100010000010000010101010100010111001111112221212212121112122112122222122211121121221121211111222122122111222111111111111111111111", "positions_angstrom": [[8.894, 2.311, 14.385], [4.517, 1.723, 16.664], [5.498, 1.942, 7.814], [6.671, 8.305, 16.52], [7.158, 4.954, 11.528], [3.433, 7.316, 10.238], [2.306, 6.499, 9.438], [1.022, 3.944, 17.554], [8.62, 5.064, 6.715], [3.021, 6.167, 8.021], [3.689, 0.102, 14.468], [8.097, 7.399, 11.705], [4.698, 8.199, 10.641], [10.162, 4.024, 16.667], [4.263, 4.979, 13.88], [6.744, 7.832, 12.538], [4.194, 9.539, 11.349], [2.45, 4.68, 5.812], [6.457, 4.384, 8.044], [3.416, 8.642, 6.276], [3.221, 0.674, 7.454], [8.221, 5.942, 9.282], [1.993, 8.897, 7.072], [6.089, 3.212, 6.992], [9.606, 5.505, 16.447], [8.752, 9.887, 7.337], [2.376, 6.126, 6.506], [6.188, 8.374, 7.827], [5.011, 3.895, 5.989], [5.012, 2.828, 12.44], [3.764, 3.534, 13.186], [9.042, 1.474, 11.571], [9.232, 0.253, 6.037], [8.308, 5.872, 10.95], [3.527, 5.93, 15.025], [0.744, 7.982, 7.598], [3.233, 3.182, 7.807], [9.786, 8.64, 7.509], [1.053, 7.528, 9.124], [7.53, 5.58, 7.831], [8.826, 3.444, 6.616], [0.48, 1.343, 7.655], [0.002, 1.269, 6.095], [3.533, 9.895, 5.245], [1.874, 5.152, 10.115], [3.462, 3.5, 6.208], [7.404, 2.807, 6.145], [4.726, 8.61, 7.209], [8.807, 0.345, 8.656], [3.287, 2.171, 5.301], [0.517, 9.093, 14.232], [3.953, 1.818, 8.356], [9.986, 3.011, 15.423], [2.821, 0.724, 5.848], [7.406, 2.972, 14.464], [9.991, 2.781, 5.688], [9.479, 2.534, 12.816], [9.069, 2.975, 8.158], [6.234, 7.137, 15.528], [6.768, 6.92, 7.409], [9.789, 1.638, 8.715], [0.836, 6.633, 6.668], [3.5, 1.338, 15.443], [7.237, 9.408, 7.163], [4.033, 1.537, 9.905], [10.05, 2.034, 10.299], [2.33, 3.558, 12.569], [3.229, 7.18, 5.595], [1.272, 0.677, 5.334], [9.77, 5.415, 11.41], [5.41, 7.307, 11.825], [5.846, 8.488, 9.449], [6.997, 7.223, 14.077], [8.996, 5.173, 19.975], [9.195, 0.387, 17.98], [10.127, 5.312, 23.705], [2.07, 5.318, 23.745], [7.638, 3.57, 21.937], [2.711, 1.598, 18.226], [0.922, 0.063, 23.325], [9.494, 8.689, 16.56], [10.164, 3.562, 21.748], [2.071, 8.812, 23.745], [3.742, 2.728, 14.62], [4.871, 5.324, 23.686], [10.419, 0.076, 19.654], [3.502, 8.817, 22.21], [10.47, 3.625, 19.674], [2.567, 5.346, 18.323], [3.807, 8.792, 20.14], [4.873, 1.823, 23.688], [1.091, 5.282, 19.849], [10.164, 7.064, 21.749], [4.913, 7.069, 21.728], [1.13, 1.989, 19.591], [6.328, 1.856, 19.97], [8.755, 5.32, 22.233], [1.014, 8.707, 19.83], [8.754, 1.82, 22.232], [0.922, 7.065, 23.327], [7.64, 7.072, 21.937], [6.163, 0.072, 23.32], [4.872, 8.821, 23.684], [2.427, 8.737, 18.329], [0.923, 3.564, 23.327], [2.384, 0.064, 21.927], [4.912, 3.567, 21.732], [3.775, 10.345, 18.214], [6.247, 5.446, 19.319], [3.796, 5.302, 20.088], [6.164, 3.571, 23.32], [9.066, 1.867, 20.106], [8.55, 7.069, 18.403], [7.312, 5.322, 23.749], [3.852, 1.722, 20.039], [2.386, 3.567, 21.93], [10.127, 8.82, 23.704], [7.97, 9.01, 17.901], [6.31, 8.633, 19.41], [2.073, 1.813, 23.744], [6.528, 3.394, 17.884], [6.164, 7.072, 23.317], [3.721, 7.075, 18.185], [1.108, 6.918, 17.965], [5.072, 7.11, 19.679], [7.808, 5.285, 18.02], [1.272, 0.014, 18.166], [3.503, 1.816, 22.213], [7.314, 1.823, 23.755], [7.636, 0.073, 21.938], [5.11, 3.536, 19.632], [7.311, 8.823, 23.75], [3.502, 5.319, 22.212], [5.23, 10.46, 19.596], [2.383, 7.067, 21.925], [8.754, 8.822, 22.231], [9.033, 8.991, 19.948], [3.586, 5.058, 16.38], [3.574, 3.523, 18.339], [4.911, 0.07, 21.731], [10.131, 1.814, 23.701], [10.162, 0.06, 21.746], [10.276, 7.056, 19.592], [7.725, 1.812, 18.546], [1.99, 8.829, 16.353], [5.338, 0.81, 11.446], [6.837, 9.44, 12.699], [6.898, 3.402, 12.465], [7.462, 1.74, 11.406], [9.103, 3.478, 17.91], [9.008, 9.331, 13.426], [9.549, 0.011, 11.834], [4.599, 7.21, 15.141], [2.636, 8.741, 14.273], [0.699, 3.95, 11.273], [5.41, 3.627, 15.939], [2.048, 1.414, 16.189], [0.245, 10.432, 16.121], [2.089, 6.564, 14.73], [6.673, 0.202, 18.076], [0.398, 7.287, 16.095], [9.02, 0.725, 14.721], [6.567, 5.695, 16.311]]}, "structure_after_r2SCAN": {"cell_angstrom": [10.5, 10.5, 29.0], "elements": "Si O O O O O Si O O O O O Si Si O Si O O O Si O O O Si O Si Si Si O O Si Si O Si Si Si O O O Si Si O Si O O Si O O O O O Si O Si O O O O Si O Si O Si O O O O O O O O O O O O O O O Hf Hf O O O O O Hf Hf Hf Hf O O O O O O O Hf O Hf Hf O Hf O Hf Hf O O O O O Hf O O O O O O Hf O O O Hf O O Hf Hf O Hf O O Hf O Hf Hf O Hf O O O O O O Hf Hf O Gd O Mg O O Gd O O Gd Gd Gd O Gd O O Mg O O", "tags": "1101111100111111100001001000011101100010000010000010101010100010111001111112221212212121112122112122222122211121121221121211111222122122111222111111111111111111111", "positions_angstrom": [[9.179, 2.241, 14.246], [5.174, 1.594, 16.182], [5.498, 1.942, 7.814], [7.253, 8.345, 16.209], [7.318, 5.058, 11.546], [3.483, 7.213, 10.287], [2.319, 6.484, 9.432], [1.674, 3.871, 17.156], [8.62, 5.064, 6.715], [3.021, 6.167, 8.021], [4.252, 0.339, 13.783], [8.295, 7.485, 11.405], [4.741, 8.12, 10.639], [10.781, 3.93, 16.315], [4.654, 5.119, 13.484], [6.996, 7.881, 12.306], [4.135, 9.38, 11.463], [2.45, 4.68, 5.812], [6.457, 4.384, 8.044], [3.416, 8.642, 6.276], [3.221, 0.674, 7.454], [8.322, 5.903, 9.222], [1.993, 8.897, 7.072], [6.089, 3.212, 6.992], [10.202, 5.401, 16.083], [8.752, 9.887, 7.337], [2.376, 6.126, 6.506], [6.188, 8.374, 7.827], [5.011, 3.895, 5.989], [5.251, 2.891, 12.153], [4.076, 3.665, 12.929], [9.168, 1.338, 11.488], [9.232, 0.253, 6.037], [8.48, 5.892, 10.864], [3.994, 6.093, 14.625], [0.744, 7.982, 7.598], [3.233, 3.182, 7.807], [9.786, 8.64, 7.509], [1.091, 7.541, 9.134], [7.53, 5.58, 7.831], [8.826, 3.444, 6.616], [0.48, 1.343, 7.655], [0.002, 1.269, 6.095], [3.533, 9.895, 5.245], [1.899, 5.116, 10.066], [3.462, 3.5, 6.208], [7.404, 2.807, 6.145], [4.726, 8.61, 7.209], [8.807, 0.345, 8.656], [3.287, 2.171, 5.301], [1.012, 9.408, 13.748], [3.953, 1.818, 8.356], [10.461, 2.855, 15.145], [2.821, 0.724, 5.848], [7.744, 3.002, 14.35], [9.991, 2.781, 5.688], [9.693, 2.414, 12.682], [9.069, 2.975, 8.158], [6.758, 7.161, 15.262], [6.768, 6.92, 7.409], [9.789, 1.638, 8.715], [0.836, 6.633, 6.668], [4.098, 1.395, 14.974], [7.237, 9.408, 7.163], [4.066, 1.445, 9.898], [10.152, 1.964, 10.264], [2.572, 3.626, 12.496], [3.229, 7.18, 5.595], [1.272, 0.677, 5.334], [9.916, 5.407, 11.391], [5.588, 7.301, 11.781], [5.829, 8.526, 9.452], [7.51, 7.295, 13.813], [9.71, 5.14, 19.569], [9.889, 0.286, 17.623], [10.881, 5.251, 23.278], [2.824, 5.257, 23.317], [8.392, 3.509, 21.509], [3.441, 1.531, 17.793], [1.676, 0.001, 22.898], [10.052, 8.646, 15.99], [10.918, 3.5, 21.32], [2.825, 8.75, 23.317], [4.186, 2.913, 14.4], [5.626, 5.263, 23.259], [11.142, 0.015, 19.242], [4.256, 8.755, 21.782], [11.184, 3.558, 19.262], [3.233, 5.31, 17.909], [4.543, 8.748, 19.74], [5.627, 1.762, 23.26], [1.782, 5.231, 19.428], [10.918, 7.003, 21.321], [5.667, 7.007, 21.3], [1.866, 1.966, 19.178], [7.041, 1.799, 19.59], [9.509, 5.258, 21.805], [1.723, 8.643, 19.34], [9.508, 1.758, 21.805], [1.676, 7.003, 22.899], [8.394, 7.01, 21.509], [6.917, 0.011, 22.892], [5.626, 8.76, 23.256], [3.096, 8.703, 17.796], [1.678, 3.502, 22.9], [3.138, 0.003, 21.499], [5.666, 3.506, 21.304], [4.481, 10.275, 17.807], [6.947, 5.415, 18.953], [4.5, 5.222, 19.668], [6.918, 3.51, 22.892], [9.796, 1.795, 19.706], [9.261, 7.036, 17.98], [8.066, 5.26, 23.322], [4.574, 1.702, 19.585], [3.14, 3.506, 21.502], [10.881, 8.759, 23.277], [8.653, 8.959, 17.493], [7.017, 8.563, 19.006], [2.828, 1.752, 23.317], [7.232, 3.351, 17.546], [6.918, 7.01, 22.889], [4.38, 7.036, 17.807], [1.774, 6.858, 17.515], [5.754, 7.066, 19.264], [8.501, 5.247, 17.648], [1.995, 0.009, 17.777], [4.258, 1.755, 21.785], [8.069, 1.762, 23.327], [8.39, 0.012, 21.51], [5.838, 3.5, 19.212], [8.066, 8.762, 23.323], [4.256, 5.258, 21.785], [5.936, 10.378, 19.182], [3.138, 7.006, 21.498], [9.508, 8.761, 21.803], [9.765, 8.915, 19.566], [3.953, 5.19, 15.963], [4.39, 3.515, 17.793], [5.665, 0.008, 21.304], [10.886, 1.752, 23.273], [10.916, -0.001, 21.318], [10.987, 7.0, 19.166], [8.414, 1.748, 18.177], [2.561, 8.868, 15.895], [5.42, 0.725, 11.491], [6.981, 9.476, 12.514], [7.138, 3.386, 12.259], [7.606, 1.682, 11.336], [9.772, 3.41, 17.592], [9.275, 9.211, 13.46], [9.642, -0.124, 11.76], [5.149, 7.256, 14.875], [3.076, 8.922, 13.505], [0.821, 3.859, 11.265], [5.878, 3.703, 15.706], [2.698, 1.366, 15.801], [0.842, 10.522, 15.702], [2.588, 6.767, 14.252], [7.375, 0.143, 17.714], [1.08, 7.295, 15.672], [9.227, 0.673, 14.649], [7.131, 5.743, 16.058]]}, "run_times": ["melt and quench of 2 cells with the learned potential PET-MAD, 64 runs (163 atoms): 2,871 to 4,697 s each on 4 vCPUs (AMD EPYC).", "r²SCAN relaxation in VASP, 126 runs (163 atoms): 988 to 4,144 s each on 16 vCPUs (AMD EPYC, Intel Xeon).", "HSE06 single point in VASP, 4 runs (163 atoms): 1,244 to 1,640 s each on 16 vCPUs (AMD EPYC, Intel Xeon)."]}